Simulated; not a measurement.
{"formula": "RbNiCl3", "space_group": "P6_3/mmc", "property": "relaxed structure and formation energy", "method": {"name": "r²SCAN+U (U = 2.4 eV on Ni)", "program": "dft", "known_error": "On oxides and halides with a U in our tests, it missed measured formation enthalpies by 0.03 eV per atom and volumes by 1% on average. Its competing phases and elements may have used one too. Put on one zero, their energies agreed within 0.13 meV per atom in nine of ten, but about one magnetic run in fifty ended in another state."}, "notes": ["A learned potential took the relaxation's first steps, and DFT finished it. No distortion of lower symmetry was looked for, except any that an order of spins or orbitals brings, so the crystal may be unstable against one.", "The hull is built from a list of measured and predicted phases of these elements, in the same method. Most of those were relaxed by a learned potential and then loosely by DFT, which in a few left the potential's cell as it was.", "The energies of the metals with a U, and of O₂, F₂ and Cl₂, each have a shift that is fitted to measured formation enthalpies.", "The formation energy is relative to bcc Rb, Ni's fitted energy and Cl₂'s fitted energy.", "Our list of phases has no other structure of this formula, so none was compared.", "Its gap is called direct or indirect in the zone of the magnetic cell, which is twice as large as the crystal's primitive cell and folds its bands.", "In our tests on five chlorides and bromides, the gap in r²SCAN with a U was up to 1.5 eV too narrow.", "r²SCAN+U can choose the wrong magnetic order, or give one to a crystal that really has none."], "values": {"formation_energy_eV_per_atom": -1.56, "energy_above_hull_meV_per_atom": 0, "band_gap_eV": 3.38, "gap_is_direct": true, "least_direct_gap_eV": 3.38, "density_g_per_cm3": 3.31, "volume_Å3_per_atom": 25.13, "magnetic_order": "antiferromagnetic", "kind_of_order_is_decided_in_this_method": true, "net_moment_μB_per_formula_unit": 0.0, "dimensions_of_bonding": 3, "is_polar": false, "nearest_neighbours_Å": {"Ni–Cl": 2.42, "Rb–Cl": 3.5}, "neighbours": {"Rb": "12 Cl (6 at 3.50 and 6 at 3.65 Å) [RbCl₁₂ anticuboctahedron]", "Ni": "6 Cl at 2.42 Å [NiCl₆ octahedron, angles 86 to 94°]", "Cl": "2 Ni at 2.42 Å (76° apart) and 4 Rb (2 at 3.50 and 2 at 3.65 Å)"}, "shortest_distances_of_other_pairs_Å": {"Ni–Ni": 2.96}, "lowest_mixture_of_other_formulas": [{"formula": "Rb2NiCl4", "space_group": "I4/mmm", "share_of_atoms": 0.7, "formation_energy_eV_per_atom": -1.734, "structure_is_by_analogy": true}, {"formula": "NiCl2", "space_group": "R-3m", "share_of_atoms": 0.3, "formation_energy_eV_per_atom": -1.044, "structure_is_from": "the Materials Project"}], "energy_above_that_mixture_meV_per_atom": -33}, "measured": ["Measured at an unlisted temperature: a = 6.955 Å and c = 5.906 Å (Acta Chemica Scandinavica 23, 2055, 1969; COD 1527092). The relaxed volume is 1.6% larger. In the measured cell, the relaxed fractional coordinates put every atom within 0.02 Å of its measured place.", "The measured magnetic order is antiferromagnetic, at 2 K, by neutron diffraction, on a single crystal (Rheinstädter et al., arXiv:cond-mat/0406144, 2004).", "The measured ordered moment of its Ni atoms is 1.3 μB, at a low temperature, by neutron scattering (quoted by Collins and Petrenko, arXiv:cond-mat/9706153, 1997).", "The measured Néel temperature is 11.1 K (quoted by Zaliznyak et al., 2006).", "The measured refractive index is 1.796, for light polarised along c (Swanson et al., NBS Monograph 25, Section 6, 1968).", "The measured refractive index is 1.693, for light polarised in the basal plane (Swanson et al., NBS Monograph 25, Section 6, 1968).", "The measured elastic constants are C₁₁ = 37.1 GPa and C₃₃ = 54.2 GPa, at room temperature, by Brillouin scattering (Hashim, thesis, 1995). In a magnet, the spins and their domains can soften a measured modulus.", "A real order can be non-collinear, or repeat over a longer distance than any of the few arrangements that are calculated.", "An ordered moment that is measured by neutrons includes the orbital part, and in an antiferromagnet is lowered by zero-point fluctuations of the spins, while a calculated one is the spin within a sphere.", "Measured: volume 24.74 Å³/atom (diffraction)."], "structure": {"cell": {"a": 6.997, "c": 5.928}, "sites": [["Rb", "2c", "1/3", "2/3", 0.25], ["Ni", "2a", 0, 0, 0], ["Cl", "6h", 0.8425, 0.685, 0.25]], "relaxed_in": "r²SCAN+U (U = 2.4 eV on Ni)", "before_relaxation": {"source": "a measured one from the Crystallography Open Database", "space_group": "P6_3/mmc", "cell": {"a": 6.955, "c": 5.906}, "sites": [["Rb", "2c", "1/3", "2/3", 0.25], ["Ni", "2a", 0, 0, 0], ["Cl", "6h", 0.8434, 0.6868, 0.25]]}}, "notes_on_the_results": {"notes": ["Through its 6 Cl, Ni shares faces with 2 Ni. That count leaves out Rb.", "The relaxed crystal is itself among the listed phases, one from the Materials Project, and the Materials Project or the COD lists a sample in its space group.", "Occupations of the d shells' natural orbitals, out of 1 for each spin, with U = 2.4 eV on Ni: Ni, majority 1.00 × 5 and minority 1.00 × 3, 0.17 × 2."]}, "run_times": {"relaxation_and_ground_state": ["r²SCAN+U single point, 10 runs: from 6 s (10 atoms, 4×4×4 k-mesh, light settings) to 25 s (20 atoms, 32 k-points, spin-polarised, light settings) on 4 vCPUs (AMD EPYC), summing to 2.3 min.", "r²SCAN+U single point (20 atoms, 126 k-points, spin-polarised): 21 s on 16 vCPUs (AMD EPYC).", "r²SCAN+U relaxation (10 atoms, 4×4×4 k-mesh, spin-polarised, 4 steps): 17 s on 4 vCPUs (AMD EPYC).", "r²SCAN+U single point with band energies, 2 runs (20 atoms, 126 k-points, spin-polarised): 31 s (bands at 36 k-points) and 33 s (bands at 59 k-points) on 16 vCPUs (AMD EPYC).", "Together these used 33 vCPU-minutes."]}}